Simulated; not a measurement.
{"formula": "Eu3Pt2", "space_group": "R-3", "property": "relaxed structure and formation energy", "method": {"name": "r²SCAN", "program": "our DFT code", "known_error": "On alloys and other crystals with few anions or none in our tests, it missed measured formation enthalpies by 0.05 eV per atom and volumes by 1.5% on average. Its competing phases and elements may have used any of our builds. Put on one zero, their energies agreed within 0.13 meV per atom in nine of ten, but about one magnetic run in fifty ended in another state."}, "notes": ["A learned potential took the relaxation's first steps, and DFT finished it. No distortion of lower symmetry was looked for, except any that an order of spins or orbitals brings, so the crystal may be unstable against one.", "The hull is built from a list of measured and predicted phases of these elements, in the same method. Most of those were relaxed by a learned potential and then loosely by DFT, which in a few left the potential's cell as it was.", "In our tests the cohesive energies of 22 transition metals missed by 0.4 eV per atom on average, and a compound carries its elements' errors in proportion.", "The states at the Fermi level are averaged over about 0.1 eV.", "A label such as Eu1 counts that element's sites, in the structure's order.", "The formation energy is relative to distorted bcc Eu (antiferromagnetic in r²SCAN) and fcc Pt.", "Our list of phases has no other structure of this formula, so none was compared.", "r²SCAN puts Eu's filled 4f levels too high, which narrows the gap of a compound of divalent Eu or closes it, and its volume can be 5% too small.", "r²SCAN can choose the wrong magnetic order in a metal."], "values": {"formation_energy_eV_per_atom": -0.951, "energy_above_hull_meV_per_atom": 0, "cohesive_energy_eV_per_atom": 4.53, "band_gap_eV": 0.0, "states_at_fermi_level_per_eV_per_atom": 0.69, "unenhanced_sommerfeld_coefficient_mJ_per_K2_per_mol_of_atoms": 1.63, "density_g_per_cm3": 10.44, "volume_Å3_per_atom": 26.91, "magnetic_order": "ferromagnetic", "kind_of_order_is_decided_in_this_method": true, "net_moment_μB_per_formula_unit": 21.31, "formation_energy_with_spin_orbit_eV_per_atom": -0.923, "band_gap_with_spin_orbit_eV": 0.0, "states_at_fermi_level_with_spin_orbit_per_eV_per_atom": null, "dimensions_of_bonding": 3, "is_polar": false, "nearest_neighbours_Å": {"Eu–Pt": 2.97}, "neighbours": {"Eu1": "6 Pt at 3.11 Å and 8 Eu (2 at 3.46 and 6 at 3.57 Å)", "Eu2": "6 Pt (3 at 2.97 and 3 at 3.14 Å) and 4 Eu (1 at 3.46 and 3 at 3.59 Å)", "Eu3": "5 Pt at 2.99 to 3.31 Å and 3 Eu (1 at 3.57, 1 at 3.59 and 1 at 3.72 Å)", "Pt": "8 Eu at 2.97 to 3.31 Å and 1 Pt at 3.06 Å"}, "lowest_mixture_of_other_formulas": [{"formula": "Eu5Pt3", "space_group": "I4/mcm", "share_of_atoms": 0.64, "formation_energy_eV_per_atom": -0.901, "structure_is_by_analogy": true}, {"formula": "Eu5Pt4", "space_group": "Pnma", "share_of_atoms": 0.36, "formation_energy_eV_per_atom": -1.004, "structure_is_from": "the Materials Project"}], "energy_above_that_mixture_meV_per_atom": -13}, "structure": {"cell": {"a": 8.964, "c": 17.4}, "sites": [["Eu", "3a", 0, 0, 0], ["Eu", "6c", 0, 0, 0.1986], ["Eu", "18f", 0.0078, 0.2608, 0.5933], ["Pt", "18f", 0.0199, 0.6141, 0.569]], "relaxed_in": "r²SCAN", "before_relaxation": {"source": "a calculated one from the Materials Project", "space_group": "R-3", "cell": {"a": 9.195, "c": 17.336}, "sites": [["Eu", "3a", 0, 0, 0], ["Eu", "6c", 0, 0, 0.2022], ["Eu", "18f", 0.0107, 0.2608, 0.5934], ["Pt", "18f", 0.0219, 0.6118, 0.5683]]}}, "notes_on_the_results": {"notes": ["The values with spin–orbit coupling rest on a further run, with no atom moved and the spins started along c. All the others leave it out. In our tests on six compounds, our DFT code and VASP differed by 0.01 eV per atom on average in the coupling's effect on the formation energy. The states vary steeply with energy near the Fermi level, so their average can be far from the density at that level itself.", "The relaxed crystal is itself among the listed phases, one from the Materials Project, and the Materials Project or the COD lists a sample in its space group."]}, "run_times": {"relaxation_and_ground_state": ["Our DFT code, r²SCAN single point (15 atoms, 3×3×3 k-mesh, spin-polarised): 29 s on 4 vCPUs (AMD EPYC).", "Our DFT code, r²SCAN single point, 16 runs (spin-polarised): from 15 s (15 atoms, 5×5×5 k-mesh, light settings) to 1.9 min (30 atoms, 108 k-points, light settings) on 16 vCPUs (AMD EPYC), summing to 9.8 min.", "Our DFT code, r²SCAN relaxation (15 atoms, 5×5×5 k-mesh, spin-polarised, 4 steps): 41 s on 16 vCPUs (AMD EPYC).", "Our DFT code, r²SCAN single point with band energies (15 atoms, 324 k-points, bands at 112 k-points, spin-polarised): 1.9 min on 16 vCPUs (AMD EPYC).", "Our DFT code, r²SCAN single point with density of states (15 atoms, 50 k-points, 400-point k-mesh for the density of states, spin-polarised): 27 s on 16 vCPUs (AMD EPYC).", "Our DFT code, r²SCAN+SOC single point with density of states (15 atoms, 50 k-points, 400-point k-mesh for the density of states): 1.7 min on 16 vCPUs (AMD EPYC).", "Together these used 3.9 vCPU-hours."]}}